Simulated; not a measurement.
{"fragment": "SiH2I2", "formula": "SiH2I2", "covered_by": "CO*, 12 in the cell, or 9.7 a nm²", "face": "tetragonal MoSi₂(112)", "about": "Part of a network of reactions for the thermal atomic layer deposition of MoSi2 on itself. The slab was cut from the crystal at rev-vdW-DF2's lattice (a = 3.215, c = 7.867 Å), and is 8.3 Å thick, with its lowest 57% of atoms held and Si outermost. In rev-vdW-DF2 it had the lowest surface energy of 19 endings of 9 low-index faces that aren't polar, each in its smallest cell, at chemical potentials midway between those of the film's equilibria with its two neighbouring solids. In rev-vdW-DF2's tests of this slab with Cl, CO and an adatom, a finer k-mesh than the energies' moved an energy of adsorption by up to 0.02 eV (1.8%), a wider cell (where the site was the same) by 0.03 eV (2.3%), and more held layers by 0.09 eV (7.4%), where the percentages are of those energies' mean size. Its outer atoms shift off their symmetric places, in patterns that lie within 0.02 eV a cell of one another. The film is taken to be this form of the crystal, though it may grow in another, or be amorphous.", "method": "Plane-wave PAW DFT in our DFT code. rev-vdW-DF2 made the structures and vibrations, from starts that learned potentials proposed, and r²SCAN+rVV10, optB88-vdW and RPBE are single points on those structures. optB88-vdW is close kin to rev-vdW-DF2, so their agreement shows little. RPBE has no dispersion, so it binds large fragments too weakly, to the slab and to each other. A star marks what is adsorbed. Energies are electronic, with no zero-point energy unless they say so. PET-MAD ran with D3 dispersion. The slab is Mo24Si60, with its lowest 48 atoms held, in a cell of 1.24 nm² by 27.5 Å, with a dipole correction. Its k-mesh is 2×2 shifted for structures and 3×3 for energies, which are extrapolated from a Gaussian smearing of 0.2 eV. Each energy had a search for lower electronic states. rev-vdW-DF2's also tested for a magnet, and the other methods have spin only where it found one. In a bond or a structure the slab's atoms are marked (s) and the layer's (l), and z is from the slab's highest atom under the layer alone. Atoms count as bonded within 1.22 times the sum of their covalent radii plus 0.1 Å, and hollows of different stacking aren't told apart. Wavenumbers are with the slab held still, so by the reduced mass the stretch of a bond to one of its atoms is too low, by up to about half where that atom is much the lighter. The layer is held still too, so the stretch of a heavy atom's bond to one of its light atoms can be several times too low. The layer's copies are spectators, and whatever the equation names is added to them. Every structure has that same count, which stay whole on the slab but are arranged anew, and its energy is taken against the layer alone, as its own search arranged it, which needn't be the lowest way. What is added can squeeze the spectators into the rest of a small cell, which can cost more than on a wide face at this coverage. Only a metal atom that is added, bare or in a complex, may bond to spectators, and not if one of its ligands is their like. Any other bond to one counts as another species, and so as another step. Whether such a layer would form, or last at a process's temperature, isn't tested here.", "the_layer_alone_in_rev-vdW-DF2": {"copies_by_their_bonds": {"C to 2 Si": 5, "C to 1 Mo": 3, "C to 1 Mo and 1 Si": 2, "C to 2 Si; O to 1 Si": 1, "C to 1 Si": 1}, "it_rebuilds_the_face": "It moves atoms of the slab by up to about 1.7 Å."}, "known_errors": ["Against 9 binding energies of H, O and small molecules on Ru, Rh and Ir, derived from measurements, the mean absolute error was 0.33 eV (29% of the mean size) in rev-vdW-DF2, 0.49 (43%) in r²SCAN+rVV10, 0.33 (29%) in optB88-vdW and 0.29 (25%) in RPBE. In rev-vdW-DF2, all of them were too strong. RPBE's error is mostly that of NH₃ and two alkanes, which it binds too weakly or not at all. In rev-vdW-DF2, 7 differences between them of over 0.2 eV (0.61 on average) were 25% off, and 100% had the right sign. So rev-vdW-DF2 missed our pass mark (0.2 eV and 25%, with differences under 50% off and 85% right in sign). Trends between faces are barely tested. No measured case had a halogen, a precursor or a large ligand, or was on Mo or a compound.", "That check is of clean faces. Among spectators only two values were checked, water's binding among O on Ru and CO's barrier to burning among O on Rh (with 0.44 of a layer, against the measured 0.5), and the mean absolute error was 0.18 eV (20% of the mean size) in rev-vdW-DF2, 0.33 (37%) in r²SCAN+rVV10, 0.18 (21%) in optB88-vdW and 0.27 (30%) in RPBE. These are too few for a pass.", "A lower arrangement may exist. A fragment that is no step's reactant has seldom had such a start.", "Of 161 random states and tops on covered faces, a search twice as long from another seed found one lower by over 0.1 eV for 29 (18%), by 1.12 eV at most, and only a higher one for 25. It found one for 1 of the 2 that had none.", "In 14 random cases with no spin in the narrower cells, VASP's r²SCAN+rVV10 gave the saddles' heights over their two ends within 0.008 eV of this program's on average (1.0% of their mean size), and 0.04 eV at worst."], "search": "The learned potential PET-MAD relaxed 112 starts, and then 64 changes to the lowest. The starts brought the free molecule down onto the layer or into a hole in it, or took its poses from the clean face, so a lower form may lie behind a barrier. Some were set aside, as two spectators came within bonding distance (20 starts); one of the slab's atoms left its site (5 starts); it bonded to a spectator (2 starts); a spectator rose out of contact with the slab (1 start). Another learned potential relaxed the lowest again. DFT relaxed 6 of the proposed structures.", "reaction": "SiH2I2(g) → SiH2I2*", "its_energy_eV": {"covered": {"rev-vdW-DF2": -0.67, "r²SCAN+rVV10": -0.7, "optB88-vdW": -0.86, "RPBE": 0.36, "range": "1.22 eV, 188% of their mean size (0.19 eV without RPBE)", "signs": "differ, but only by RPBE's"}, "clean": {"rev-vdW-DF2": -0.64, "r²SCAN+rVV10": -0.65, "optB88-vdW": -0.71, "RPBE": 0.17}}, "rise_from_the_clean_face_eV": {"rev-vdW-DF2": -0.03, "r²SCAN+rVV10": -0.06, "optB88-vdW": -0.15, "RPBE": 0.19, "range": "0.34 eV, 316% of their mean size (0.12 eV without RPBE)", "signs": "differ, but only by RPBE's"}, "in_rev-vdW-DF2": {"bonded": "I to 1 Si", "bonded_on_the_clean_face": "no bond to the slab", "bonds_to_the_slab_Å": {"I1–Si(s)": [2.89]}, "own_bonds_Å": {"I1–Si2": 2.52, "Si2–H3": 1.48, "Si2–H4": 1.48, "Si2–I5": 2.44}, "bader_charge_e": 0.24, "bader_charges_e": {"I1": -0.34, "Si2": 2.27, "H3": -0.6, "H4": -0.59, "I5": -0.5}, "work_function_eV": {"the_layer_alone": 5.8, "with_it": 5.18}, "wavenumbers_cm-1": "11 20 39 47 65 86 92 296 362 484 655 740 870 2201 2242", "to_the_nearest_spectators_Å": ["H4–O(l) 2.71", "Si2–O(l) 2.93", "I1–O(l) 3.25"], "structure_Å": "I1 0.00 0.00 2.89; Si2 -1.67 -1.45 4.10; H3 -1.00 -2.72 4.42; H4 -2.87 -1.53 3.24; I5 -2.24 -0.28 6.17; Si(s) -1.06 -0.52 0.25; O(l) -4.10 -3.12 1.41; O(l) -1.11 -3.02 1.69; O(l) -2.53 0.05 0.85"}, "notes": ["SiH2I2* is bound differently on the clean face (no bond to the slab), so the two faces' values are of unlike states."], "doubts": ["Some of these results are doubtful; see the notes after them."], "notes_on_the_results": {"doubts": ["SiH2I2*, with the layer, moves an atom of the slab by about 1.72 Å, so it doesn't simply lie on the face as that was cut.", "In rev-vdW-DF2 1 of 6 starts of SiH2I2* didn't stay as they were. The lowest of those bonded to a spectator, or changed or pushed off one, 0.24 eV above the given state."]}, "run_times": ["a search for a fragment's layers with the learned potential PET-MAD (128 atoms): 5,764 s on 16 vCPUs (AMD EPYC).", "anneals by molecular dynamics, and relaxations with a learned potential, and not DFT (108 atoms): 107 s on one shared H100.", "relaxations with a learned potential, and not DFT, 2 runs (108 to 113 atoms): 2 to 7 s each on one shared H100.", "rev-vdW-DF2 relaxation of a slab in our DFT code, 11 runs (108 to 113 atoms): 135 to 421 s each on 16 vCPUs (AMD EPYC, Intel Xeon).", "rev-vdW-DF2 single point on a slab in our DFT code, with a search for lower electronic states, 6 runs (108 to 113 atoms): 24 to 829 s each on 16 vCPUs (AMD EPYC, Intel Xeon).", "a search for a fragment's poses with the learned potential PET-MAD (89 atoms): 543 s on 16 vCPUs (AMD EPYC).", "a search for a fragment's poses among spectators with the learned potential PET-MAD (113 atoms): 764 s on 16 vCPUs (AMD EPYC).", "r²SCAN+rVV10 single point on a slab in our DFT code, with a search for lower electronic states, 3 runs (108 to 113 atoms): 128 to 219 s each on 16 vCPUs (AMD EPYC, Intel Xeon).", "optB88-vdW single point on a slab in our DFT code, with a search for lower electronic states, 3 runs (108 to 113 atoms): 88 to 211 s each on 16 vCPUs (Intel Xeon).", "RPBE single point on a slab in our DFT code, with a search for lower electronic states, 3 runs (108 to 113 atoms): 45 to 119 s each on 16 vCPUs (AMD EPYC, Intel Xeon).", "rev-vdW-DF2 force constants of an adsorbate by finite differences in our DFT code (113 atoms): 416 s on 16 vCPUs (AMD EPYC)."]}